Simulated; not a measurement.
{"formula": "InSbI4", "space_group": "C2/m", "property": "spin–orbit splittings at the band edges", "method": {"name": "r²SCAN with spin–orbit coupling", "program": "dft", "known_error": "In our tests on 11 semiconductors with no atom heavier than tellurium, r²SCAN's split-off energies were typically 5% under the measured ones (in Carrier and Wei, arXiv:cond-mat/0403409), while its gaps are usually too narrow, and its spin splittings have had only one test against measurement (Sakano et al., arXiv:1205.3005)."}, "notes": ["The bands, and so the gap, were made self-consistent with spin–orbit coupling, with no atom moved.", "The crystal has an inversion, which with time reversal keeps every level twofold, so no band's spins are split.", "Coordinates of k are in the reciprocal axes of the conventional cell.", "The remaining notes are on the crystal's structure and ground state.", "With spin–orbit coupling a gap in r²SCAN+rVV10 is usually too narrow, so it needn't be nearer the real one than the gap without."], "caution": "The crystal's structure or ground state is in some doubt; see the notes after the results.", "values": {"r²SCAN_gap_without_the_coupling_eV": 0.92, "r²SCAN_gap_with_the_coupling_eV": 0.72, "valence_top_at": "zone-boundary point k = (0, 0, 0.5)", "conduction_bottom_at": "zone-boundary point k = (1, 0, 0)", "valence_spin_splitting_meV": 0, "valence_spin_splitting_coefficient_α_eV_Å": 0, "conduction_spin_splitting_meV": 0, "conduction_spin_splitting_coefficient_α_eV_Å": 0}, "structure": {"cell": {"a": 13.876, "b": 4.371, "c": 8.478, "beta": 103.48}, "sites": [["In", "2a", 0, 0, 0], ["Sb", "2d", 0, 0.5, 0.5], ["I", "4i", 0.1297, 0, 0.403], ["I", "4i", 0.3607, 0, 0.169]], "relaxed_in": "r²SCAN+rVV10", "starting_structure": "a calculated one from the Alexandria database"}, "ground_state": {"method": "r²SCAN+rVV10", "program": "dft", "energy_above_hull_meV_per_atom": 130, "magnetic_order": "none"}, "notes_on_the_results": {"notes": ["Without the coupling, neither edge is a threefold level that lies clear of the other bands, so no split-off energy is given.", "The remaining notes are on the crystal's structure and ground state.", "At its size, the gap in r²SCAN+rVV10 is typically 20 to 40% too narrow, by our tests, and can be under half the real one."]}, "run_times": {"this_property": ["r²SCAN single point, 2 runs (6 atoms): 3 s (36 k-points) and 6 s (200 k-points) on 4 vCPUs (AMD EPYC).", "r²SCAN single point with band energies (6 atoms, 108 k-points, bands at 158 k-points): 7 s on 16 vCPUs (AMD EPYC).", "r²SCAN single point with band energies (6 atoms, 108 k-points, bands at 40 k-points): 6 s on 4 vCPUs (AMD EPYC).", "r²SCAN+SOC single point with band energies (6 atoms, 72 k-points, with a search for the band edges over many further k-points): 7 s on 16 vCPUs (AMD EPYC).", "Together these used 4.7 vCPU-minutes."]}}